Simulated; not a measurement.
{"formula": "Cu2MoO4", "space_group": "Fddd", "property": "doping limits", "method": {"name": "r²SCAN supercells of the charged native defects, at one k-point, corrected for their size, and set against HSE06's band edges", "program": "VASP 6.6.1, with our DFT code for the band edges and the permittivity, and pydefect 0.10.1 for the correction", "known_error": "Where two crystals' limits differed by 0.75 eV or more, the one with the lower value had reached the higher measured carrier density in 26 of 26 p-type pairs, mostly against three oxides, and 36 of 47 n-type ones, and in wide gaps the limits can be too hopeful by 0.7 eV or more."}, "notes": ["The limits are from vacancies of Cu, Mo and O; interstitial Cu, Mo and O; the antisites O on Cu, O on Mo, Cu on O, Mo on O, Mo on Cu and Cu on Mo. Net charges are in brackets, with any spin. With its electrons paired, each is taken at its usual charges, or, if it has none, at growing charges of both signs, up to one that is too great for it, and beyond 4 only as far as its ions' full charges lead. Unpaired electrons are tried where one of those states has a level for them. A listed state needn't be the defect's stable one anywhere in the gap, and at a high charge may include carriers that the host traps beside it. The supercell has 70 atoms, and its images lie 9.9 Å apart. There, at one mean-value k-point, away from Γ, VASP relaxed 59 defect structures with PBEsol, and then, with r²SCAN, each defect's best at each charge that it held. A relaxation stops, often at its first step in the second functional, once it is predicted to gain under 4 meV more in the first or 8 meV in the second, and that gain is counted. One that runs out of steps may have up to 50 meV left. The size correction (after Kumagai and Oba) uses a static permittivity of 7.4 to 9.7 by axis.", "A limit is the Fermi level at which the first of these native defects costs nothing, and says nothing of whether a dopant dissolves or is shallow.", "The remaining notes are on the crystal's structure and ground state.", "r²SCAN binds monovalent Cu in oxides too weakly against divalent Cu and the metal, by about 0.1 eV for each Cu atom in our test against measurement. So it makes Cu₂O unstable against CuO and Cu, though the real one is stable.", "r²SCAN puts Cu's and Ag's filled d levels too high, so such a compound's gap is typically 0.8 to 1.5 eV too narrow, and can close."], "caution": "Some of these results are doubtful; see the notes after them.", "structure": {"origin_choice": 2, "cell": {"a": 8.917, "b": 9.26, "c": 9.949}, "sites": [["Cu", "16g", 0.125, 0.125, 0.4927], ["Mo", "8a", 0.125, 0.125, 0.125], ["O", "32h", -0.0133, 0.267, 0.4833]], "relaxed_in": "r²SCAN", "starting_structure": "a calculated one from the Open Quantum Materials Database"}, "values": {"host_band_gap_eV": 2.54, "p_type_limit_above_valence_band_eV": -0.06, "n_type_limit_below_conduction_band_eV": 1.25, "growth_for_these_limits": "the best for each doping"}, "ground_state": {"method": "r²SCAN", "program": "our DFT code", "energy_above_hull_meV_per_atom": 52, "magnetic_order": "none"}, "notes_on_the_results": {"notes": ["Aligned by the mean electrostatic potential, HSE06's valence-band top lies 0.66 eV below r²SCAN's, and its conduction-band bottom 0.26 eV above r²SCAN's, whose gap is 1.62 eV with the supercell's settings. HSE06 can make a gap this wide too narrow, and both limits too hopeful. In our tests the limits were up to 0.7 eV too hopeful in main-group oxides and nitrides, and the gaps fell shortest in salts, while those of titanates and a tantalate were about right. The chemical potentials are bounded by the crystal's competing phases, calculated in our DFT code with r²SCAN at 0 K, and by O₂ at 1000 K and 1 bar, with free energies from CODATA and the NIST-JANAF tables. Any lower form of its own formula is ignored. These energies put the crystal 52 meV per atom above its competing phases of other formulas, so it is taken as level with them, which narrows the chemical potentials' range or fixes them. No growth is in equilibrium with so unstable a crystal. Its own atoms' chemical potentials are on average 0.05 eV higher than those that are used, and one element's may be many times that, which could shift a limit either way.", "p-type limit: −0.06 eV, counted from the valence-band top into the gap, and so inside the band. Only with the Fermi level there would interstitial Cu (+) cost nothing. In a gap this wide, the error in that edge leaves it open whether p-type doping is hindered. This is with chemical potentials, counted from the elements at 0 K, of 0.00 eV for Cu, −3.73 eV for Mo and −1.54 eV for O, in equilibrium with elemental Cu, solid CuMoO₄ from the Materials Project and solid CuO from the Materials Project.", "In that growth, with the Fermi level at the valence-band top, the formation energies, in the order in which the donors would pin it, are 0.06 eV for interstitial Cu (+), 2.52 eV for Mo on Cu (3+, spin 1), 4.69 eV for Mo on Cu (5+), 2.23 eV for Mo on Cu (2+, spin 3/2), 2.23 eV for Cu on O (+) and 4.25 eV for Mo on Cu (+). Where a defect costs more at a greater charge, by these energies it never takes that charge with the Fermi level in the gap. For interstitial Mo (6+) and Mo on O (2+) there is only a rough estimate from PBEsol, by which each would pin the Fermi level later. Interstitial Cu (+) has 2 O at 1.87 Å.", "n-type limit: 1.25 eV, counted from the conduction-band bottom into the gap. With the Fermi level there, the Cu vacancy (−) costs nothing. This is with chemical potentials, counted from the elements at 0 K, of 0.00 eV for Cu, −3.58 eV for Mo and −1.58 eV for O, in equilibrium with elemental Cu, solid CuMoO₄ from the Materials Project and solid Mo₄O₁₁ from OQMD.", "In that growth, with the Fermi level at the conduction-band bottom, the formation energies, in the order in which the acceptors would pin it, are −1.25 eV for the Cu vacancy (−), −1.47 eV for O on Cu (2−, spin 1/2), −2.11 eV for O on Cu (3−), −1.26 eV for interstitial O (2−), −0.41 eV for interstitial O (−, spin 1/2), −0.79 eV for interstitial O (3−, spin 1/2), 2.63 eV for Cu on O (2−, spin 1/2), 2.06 eV for O on Cu (−) and 2.46 eV for Cu on O (−). Where a defect costs more at a greater charge, by these energies it never takes that charge with the Fermi level in the gap. For the Mo vacancy (6−), O on Mo (2−), O on Mo (4−), O on Mo (6−), O on Mo (8−), Cu on O (3−), Cu on Mo (5−), Mo on O (2−) and Mo on O (4−) there is only a rough estimate from PBEsol, by which each would pin the Fermi level later. Around the Cu vacancy (−), one Cu atom nearby moves 1.3 Å, to lie between two empty sites, and then has 4 O at 2.04 Å.", "The O vacancy (2+), the O vacancy (+), O on Cu (+), O on Mo (2+), Cu on O (3+), Cu on O (2+), Mo on O (4+) and Mo on Cu (4+) are left out, since each doesn't hold that charge here, and takes electrons from the valence band or from distant atoms. Whether a defect holds a charge was tested only in PBEsol or r²SCAN, so a state that is left out might be held with the Fermi level between r²SCAN's band edge and HSE06's. The p-type limit lies beyond r²SCAN's own band edge, so such a state could pin the Fermi level sooner.", "The remaining notes are on the crystal's structure and ground state.", "The crystal's relaxation moved far from the starting structure."]}, "run_times": {"this_property": ["Our DFT code, r²SCAN single point (14 atoms, 4×4×4 k-mesh): 17 s on 4 vCPUs (Intel Xeon Platinum 8259CL).", "Our DFT code, HSE06 single point with band energies (14 atoms, 4×4×4 k-mesh, bands at 2 k-points): 68 s on 16 vCPUs (AMD EPYC).", "Our DFT code, r²SCAN single point with band energies (14 atoms, 5×5×5 k-mesh, bands at 4 k-points): 36 s on 4 vCPUs (AMD EPYC 7R43).", "Our DFT code, r²SCAN DFPT Γ-point phonons, permittivity and Born charges with their ground state (14 atoms, 75 k-points, further k-points of its own for the field's response): 2.5 min on 4 vCPUs (Intel Xeon 6975P-C).", "pydefect, finite-size charge corrections, 77 runs: 2 to 3 s each on 4 vCPUs (AMD EPYC), summing to 2.9 min.", "Its runs, timed or not, include those on the perfect crystal, and any on an element, but not those behind its hull of competing phases."]}}